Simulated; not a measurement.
{"subject": "3C-SiC with B on 0.926% of the C sites (4.5×10²⁰ cm⁻³)", "series": ["Dopants on 0.926% of the C sites of 3C-SiC (4.5×10²⁰ cm⁻³)", "B on C in 3C-SiC"], "host": {"name": "3C-SiC", "space_group": "F-43m", "conventional_vectors_ang": {"a": [4.357, 0.0, 0.0], "b": [0.0, 0.0, 4.357], "c": [0.0, -4.357, 0.0]}, "about": "Its lattice was relaxed beforehand in our DFT code, with r²SCAN.", "conduction_edge_at": "X", "valence_edge_at": "Γ"}, "cell": {"about": "One neutral dopant in a periodic cell with the undoped lattice, so the dopants form an ordered array, all of them substitutional, with no pairs, clusters or compensating defects. It doesn't show whether so much can be dissolved, or how much of it would be active in a real sample. In particular, one neutral dopant can't form a negative DX centre by taking another's electron.", "formula": "Si108C107B", "nearest_dopants_apart_ang": 13.1, "vectors_ang": [[13.07, 0.0, 0.0], [0.0, 13.07, 0.0], [0.0, 0.0, 13.07]]}, "structure": {"method": "r²SCAN in VASP 6.6.1 (our patched build), on a k-mesh of 3×3×3, through Γ, with our own optimiser. PBEsol first relaxed 6 starts with no symmetry in a cell of 64 atoms: the dopant on its site, with its neighbours moved out or in, with a bond broken in either of two ways, and shaken. r²SCAN then relaxed the lowest few there, each with the symmetry that it nearly had, and the best once more with no symmetry and a bond stretched. The lowest, and up to three others that might be lower at this concentration, were then relaxed in this cell. A form with less symmetry is taken only if it's lower by about 0.03 eV. In r²SCAN, a dopant whose valence differs from the replaced atom's began with a moment, and unless one is given lost it, or was lower without it. A hybrid's own relaxation, which wasn't run, might trap a carrier that this leaves free.", "site": "C site, beside 4 Si", "point_group": "-43m", "keeps_the_site's_symmetry": true, "dopant's_move_ang": 0.0, "bonds_ang": ["Si 1.930", "Si 1.930", "Si 1.930", "Si 1.930"], "the_replaced_atom's_bonds_ang": ["Si 1.887", "Si 1.887", "Si 1.887", "Si 1.887"], "atoms_near_the_dopant_ang": ["B 0.000 0.000 0.000", "Si -1.114 1.114 1.114", "Si -1.114 -1.114 -1.114", "Si 1.114 1.114 -1.114", "Si 1.114 -1.114 1.114", "C 0.000 2.200 2.200", "C 0.000 2.200 -2.200", "C 0.000 -2.200 2.200", "C 0.000 -2.200 -2.200", "C 2.200 0.000 2.200", "C 2.199 0.000 -2.200", "C 2.200 2.200 0.000", "C 2.200 -2.200 0.000", "C -2.200 0.000 2.200", "C -2.200 0.000 -2.200", "C -2.200 2.200 0.000", "C -2.200 -2.200 0.000", "Si -1.090 1.090 -3.268", "Si -1.090 3.268 -1.090", "Si -1.090 -3.268 1.090", "Si -1.090 -1.090 3.268", "Si 1.090 1.090 3.268", "Si 1.090 3.268 1.090", "Si 1.090 -3.268 -1.090", "Si 1.090 -1.090 -3.268", "Si 3.268 1.090 1.090", "Si 3.268 -1.090 -1.090", "Si -3.268 1.090 -1.090", "Si -3.268 -1.090 1.090"]}, "lattice_strain": {"method": "r²SCAN in VASP 6.6.1 (our patched build): the doped cell's stress, less the undoped cell's and corrected for the plane waves' cutoff and the forces left on its atoms, over the host's stiffness. This is the strain that would free the cell, to first order, averaged over the dopant's orientations. It includes the free carriers' own effect. The bands below are at the undoped lattice, and the gap's further change is the undoped host's under this strain, in r²SCAN.", "known_error": "Against measured lattices, for 17 dopants in Si, Ge, diamond, GaAs, GaSb and two oxides, the median error in the strain over the dopants' density was 0.25 Å³, or 9%, with every sign right, which passed our check. In those oxides, Nb's in SrTiO₃ was 1% too large, and Sn's in In₂O₃ 37% too small. It has no layered host.", "mean_linear_strain_percent": 0.073, "linear_strain_over_the_dopants'_density_ang3": 1.64, "gap's_further_change_eV": 0.001}, "bands": {"method": "Each method is a self-consistent run in VASP 6.6.1 (our patched build) on the structure above, with a Gaussian smearing of 0.08 eV and no spin–orbit coupling. Our own script unfolds its orbitals by projecting them on the host's Bloch states. A doped cell's band edge is where most of the weight of the host's edge state has gone, so the dopant's own states may lie in the gap beyond it. Where the dopant splits degenerate states, an edge or valley is the mean of those that fold onto one k-point of the cell. Changes are from the same cell with no dopant, and an edge's own shift is against the mean potential at the cores of the host's atoms beyond the dopant's neighbours. A share on an atom is that of the weight within all the atoms' spheres. Carriers count as free where over half of their orbital (or 35%, if that gives a whole number of them) lies on the host's few states nearest the edge, or nearly all on its nearest dozen, and the edge itself holds some. Two filled orbitals that share one such state evenly count as one. The plane waves reach 430 eV, with the PAW files B_GW, C_GW and Si_GW. Levels are from the doped cell's valence edge, and their ranges are over the k-points that were run. The dopant's own are the states with over a quarter of their weight on it, within the energies that were looked at. For these levels, an edge that isn't well defined is taken as the undoped cell's, aligned by the potential at the cores, or, in a cell with no free carriers or partly filled band, as its lowest empty level, if that is higher.", "known_error": "Which of a dopant's carriers are bound, and its own levels, weren't checked against measurements, and one dopant in a cell can't be a mixture of charge states. Mo on 6.25% of In₂O₃'s In sites has no free electrons here in HSE06, though measured Mo-doped films have 2 to 5×10²⁰ cm⁻³. In our tests on F in ZnO and Al in Si, a cutoff of 620 eV with finer grids moved the meta-GGAs' change of gap, Fermi level and mass by at most 1%. For Al in 54 atoms of Si, a finer k-mesh moved HSE06's by 3%, 1% and under 1%. The array's shape matters. For 147 dopants in two shapes of cell, scaled to one concentration, r²SCAN's change of gap differed by a median of 0.012 eV (28% of it), and for one in ten by over 0.04 eV, or more than its own size.", "r²SCAN, a meta-GGA": {"k_mesh": "4×4×4, shifted off Γ", "spin": "It was started with a moment, and the array's moments are all parallel. An edge's level is the two spins' mean.", "outcome": "The dopant mixes so strongly with the host's valence band that its holes are neither clearly free nor clearly bound, so they are given no number, Fermi level or mass.", "moment_bohr_magnetons": {"cell": 0.71, "in_the_dopant's_sphere": 0.09, "in_its_neighbours'": 0.06}, "undoped_gap_eV": 1.72, "conduction_edge": {"shift_eV": 0.022, "weight_kept_percent": 100, "on_the_dopant_percent": 0.3, "minority_spin_over_majority_eV": 0.002}, "valence_edge": {"note": "It isn't well defined, since the dopant spreads its weight over levels that lie well apart.", "split_in_the_minority_spin_between": [{"shift_eV": -0.13, "weight_percent": 48}, {"shift_eV": 0.216, "weight_percent": 50}]}, "impurity_bands_in_the_gap": [{"spin": "majority", "mean_eV": 0.09, "range_eV": [0.05, 0.14], "filled_percent": 89, "on_the_dopant_percent": 12, "on_its_neighbours_percent": 11, "can_hold_electrons": 1}, {"spin": "minority", "mean_eV": 0.12, "range_eV": [-0.03, 0.22], "filled_percent": 71, "on_the_dopant_percent": 16, "on_its_neighbours_percent": 16, "can_hold_electrons": 3}], "energies_looked_at_eV": [-1.0, 5.2]}, "TASK, a meta-GGA made for band gaps": {"k_mesh": "4×4×4, shifted off Γ", "spin": "It was started with a moment, and the array's moments are all parallel. An edge's level is the two spins' mean.", "outcome": "The dopant mixes so strongly with the host's valence band that its holes are neither clearly free nor clearly bound, so they are given no number, Fermi level or mass.", "moment_bohr_magnetons": {"cell": 0.89, "in_the_dopant's_sphere": 0.12, "in_its_neighbours'": 0.07}, "undoped_gap_eV": 1.99, "conduction_edge": {"shift_eV": 0.021, "weight_kept_percent": 100, "on_the_dopant_percent": 0.3, "minority_spin_over_majority_eV": 0.001}, "valence_edge": {"note": "It isn't well defined, since the dopant spreads its weight over levels that lie well apart.", "split_in_the_minority_spin_between": [{"shift_eV": -0.129, "weight_percent": 50}, {"shift_eV": 0.246, "weight_percent": 48}]}, "impurity_bands_in_the_gap": [{"spin": "majority", "mean_eV": 0.07, "range_eV": [0.03, 0.13], "filled_percent": 96, "on_the_dopant_percent": 11, "on_its_neighbours_percent": 11, "can_hold_electrons": 1}, {"spin": "minority", "mean_eV": 0.15, "range_eV": [0.0, 0.25], "filled_percent": 68, "on_the_dopant_percent": 17, "on_its_neighbours_percent": 17, "can_hold_electrons": 3}], "energies_looked_at_eV": [-0.9, 5.5]}, "LAK, a meta-GGA made for gaps and bonding": {"k_mesh": "4×4×4, shifted off Γ", "spin": "It was started with a moment, and the array's moments are all parallel. An edge's level is the two spins' mean.", "outcome": "The dopant mixes so strongly with the host's valence band that its holes are neither clearly free nor clearly bound, so they are given no number, Fermi level or mass.", "moment_bohr_magnetons": {"cell": 0.86, "in_the_dopant's_sphere": 0.12, "in_its_neighbours'": 0.07}, "undoped_gap_eV": 2.135, "conduction_edge": {"shift_eV": 0.02, "weight_kept_percent": 100, "on_the_dopant_percent": 0.3, "minority_spin_over_majority_eV": 0.0}, "valence_edge": {"note": "It isn't well defined, since the dopant spreads its weight over levels that lie well apart.", "split_in_the_minority_spin_between": [{"shift_eV": -0.128, "weight_percent": 50}, {"shift_eV": 0.235, "weight_percent": 48}]}, "impurity_bands_in_the_gap": [{"spin": "majority", "mean_eV": 0.08, "range_eV": [0.04, 0.13], "filled_percent": 95, "on_the_dopant_percent": 11, "on_its_neighbours_percent": 11, "can_hold_electrons": 1}, {"spin": "minority", "mean_eV": 0.14, "range_eV": [0.0, 0.23], "filled_percent": 69, "on_the_dopant_percent": 17, "on_its_neighbours_percent": 17, "can_hold_electrons": 3}], "energies_looked_at_eV": [-1.0, 5.7]}, "no_result": {"HSE06": "It wasn't run in this cell."}}, "run_times": ["PBEsol relaxation of a doped cell in VASP, 6 runs (64 atoms): 185 to 318 s each on 8 vCPUs (Intel Xeon).", "r²SCAN relaxation of a doped cell in VASP (64 atoms): 502 s on 16 vCPUs (AMD EPYC).", "r²SCAN relaxation of a doped cell in VASP, 3 runs (64 to 216 atoms): 1,423 to 2,443 s each on 32 vCPUs (AMD EPYC).", "r²SCAN bands of the doped cell in VASP, 2 runs (216 atoms): 2,603 to 4,661 s each on 32 vCPUs (AMD EPYC).", "r²SCAN stress of the doped cell in VASP (216 atoms): 2,989 s on 32 vCPUs (Intel Xeon).", "r²SCAN stress of the undoped cell in VASP (216 atoms): 1,620 s on 32 vCPUs (AMD EPYC).", "r²SCAN bands of the undoped cell in VASP (216 atoms): 1,839 s on 32 vCPUs (AMD EPYC).", "r²SCAN bands of the undoped cell with carriers in a uniform background in VASP (216 atoms): 1,178 s on 32 vCPUs (AMD EPYC).", "TASK bands of the doped cell in VASP (216 atoms): 4,206 s on 32 vCPUs (AMD EPYC).", "TASK bands of the undoped cell in VASP (216 atoms): 2,108 s on 32 vCPUs (AMD EPYC).", "TASK bands of the undoped cell with carriers in a uniform background in VASP (216 atoms): 1,546 s on 32 vCPUs (Intel Xeon).", "LAK bands of the doped cell in VASP (216 atoms): 4,235 s on 32 vCPUs (AMD EPYC).", "LAK bands of the undoped cell in VASP (216 atoms): 1,793 s on 32 vCPUs (AMD EPYC)."]}